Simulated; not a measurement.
{"formula": "Gd5Pt3", "space_group": "P6_3/mcm", "property": "phonon spectrum", "method": {"name": "harmonic phonons by finite displacements in r²SCAN", "program": "Our DFT code for the forces and phonopy 4.13 for the interpolation, with our own scripts for the force constants and sums", "known_error": "In our tests of r²SCAN, 11 of 136 crystals with a measured structure had an imaginary mode, and in 7 crystals whose lowest mode was at 20i to 73i cm⁻¹, VASP's lay within 9 cm⁻¹ of it."}, "notes": ["The force constants are from frozen waves at 4 distinct wavevectors, on a superlattice that is at least 12 Å across.", "The electrons are smeared by 0.15 eV, which weakens any anomaly that comes from the Fermi surface.", "The zone's boundary is listed only where a wave doubles the cell.", "The k-points can move a metal's low modes far: in our tests a denser mesh raised one by half in one metal, and made a large imaginary one real in another.", "The dispersion's lines are in the reciprocal axes of the conventional cell, and run from Γ up to the wave that doubles the primitive cell. A point with * is interpolated, which is least sure for the lowest branches, and can make a real mode imaginary. A mode with * that lies below the lowest calculated one may be the interpolation's own error.", "A negative frequency is an imaginary one.", "The values leave out spin–orbit coupling.", "The remaining notes are on the crystal's structure and ground state.", "r²SCAN can choose the wrong magnetic order in a metal."], "caution": "Some of these results are doubtful; see the notes after them.", "values": {"has_imaginary_modes": true, "most_imaginary_frequency_cm-1": -47, "most_imaginary_at": "M", "highest_frequency_cm-1": 156, "optical_frequencies_at_gamma_cm-1": [-44, -44, -11, 33, 33, 33, 42, 42, 51, 51, 60, 60, 60, 63, 67, 67, 72, 79, 79, 81, 81, 82, 82, 83, 84, 87, 87, 89, 89, 91, 91, 91, 92, 100, 100, 102, 102, 104, 107, 122, 122, 136, 136, 153, 155], "frequencies_at_zone_boundary_cm-1": {"M": [-47, -37, -8, 22, 26, 27, 33, 33, 35, 40, 47, 53, 53, 58, 59, 63, 66, 69, 70, 72, 72, 73, 76, 77, 77, 78, 78, 80, 84, 84, 88, 88, 92, 94, 94, 97, 99, 99, 103, 109, 117, 118, 119, 121, 124, 126, 155, 156], "L": [-5, -5, 15, 15, 24, 24, 45, 45, 47, 47, 53, 53, 54, 54, 61, 61, 67, 67, 71, 71, 79, 79, 80, 80, 82, 82, 84, 84, 85, 85, 89, 89, 91, 91, 104, 104, 111, 111, 113, 113, 114, 114, 120, 120, 129, 129, 130, 130], "A": [18, 18, 18, 18, 37, 37, 37, 37, 37, 37, 54, 54, 54, 54, 63, 63, 68, 68, 68, 68, 74, 74, 80, 80, 82, 82, 82, 82, 91, 91, 91, 91, 94, 94, 94, 94, 102, 102, 102, 102, 121, 121, 124, 124, 133, 133, 133, 133]}, "dispersion_cm-1": {"(ζ, 0, 0)": {"ζ = 0": [-44, -44, -11, 0, 0, 0, 33, 33, 33, 42, 42, 51, 51, 60, 60, 61, 63, 67, 67, 72, 79, 79, 81, 81, 82, 82, 83, 84, 87, 87, 89, 89, 91, 91, 91, 92, 100, 100, 102, 102, 104, 107, 122, 122, 136, 136, 153, 155], "ζ = 1/4*": [-46, -41, 11, 14, 17, 23, 34, 37, 39, 39, 41, 44, 51, 57, 58, 62, 68, 68, 69, 72, 74, 76, 76, 77, 80, 81, 83, 84, 86, 87, 87, 90, 91, 94, 94, 94, 97, 97, 99, 108, 111, 114, 120, 121, 131, 132, 154, 155], "ζ = 1/2": [-47, -37, -8, 22, 26, 27, 33, 33, 35, 40, 47, 53, 53, 58, 59, 63, 66, 69, 70, 72, 72, 73, 76, 77, 77, 78, 78, 80, 84, 84, 88, 88, 92, 94, 94, 97, 99, 99, 103, 109, 117, 118, 119, 121, 124, 126, 155, 156]}, "(ζ, ζ, 0)": {"ζ = 0": [-44, -44, -11, 0, 0, 0, 33, 33, 33, 42, 42, 51, 51, 60, 60, 61, 63, 67, 67, 72, 79, 79, 81, 81, 82, 82, 83, 84, 87, 87, 89, 89, 91, 91, 91, 92, 100, 100, 102, 102, 104, 107, 122, 122, 136, 136, 153, 155], "ζ = 1/3*": [-49, -27, -27, 27, 28, 28, 36, 36, 38, 40, 41, 41, 60, 60, 63, 64, 64, 65, 72, 73, 74, 74, 78, 78, 78, 78, 78, 81, 82, 82, 85, 85, 85, 94, 94, 100, 104, 104, 104, 104, 114, 114, 123, 123, 124, 124, 155, 155], "ζ = 1/2": [-47, -37, -8, 22, 26, 27, 33, 33, 35, 40, 47, 53, 53, 58, 59, 63, 66, 69, 70, 72, 72, 73, 76, 77, 77, 78, 78, 80, 84, 84, 88, 88, 92, 94, 94, 97, 99, 99, 103, 109, 117, 118, 119, 121, 124, 126, 155, 156]}, "(0, 0, ζ)": {"ζ = 0": [-44, -44, -11, 0, 0, 0, 33, 33, 33, 42, 42, 51, 51, 60, 60, 61, 63, 67, 67, 72, 79, 79, 81, 81, 82, 82, 83, 84, 87, 87, 89, 89, 91, 91, 91, 92, 100, 100, 102, 102, 104, 107, 122, 122, 136, 136, 153, 155], "ζ = 1/4*": [-35, -35, 19, 19, 25, 36, 40, 40, 41, 42, 42, 51, 51, 55, 55, 63, 64, 67, 67, 73, 73, 79, 82, 82, 82, 82, 82, 87, 87, 89, 89, 91, 91, 91, 92, 93, 100, 100, 103, 103, 105, 108, 126, 126, 136, 136, 143, 146], "ζ = 1/2": [18, 18, 18, 18, 37, 37, 37, 37, 37, 37, 54, 54, 54, 54, 63, 63, 68, 68, 68, 68, 74, 74, 80, 80, 82, 82, 82, 82, 91, 91, 91, 91, 94, 94, 94, 94, 102, 102, 102, 102, 121, 121, 124, 124, 133, 133, 133, 133]}}, "density_of_states": {"bin_width_cm-1": 10, "percent_of_modes": [1, 2, 5, 4, 7, 7, 9, 12, 15, 11, 7, 6, 6, 2, 1, 2], "percent_imaginary": 4.2}, "mean_frequency_cm-1": null, "zero_point_energy_meV_per_atom": null, "vibrational_entropy_J_per_K_mol_atoms": null, "isochoric_heat_capacity_J_per_K_mol_atoms": null}, "structure": {"cell": {"a": 8.469, "c": 6.4}, "sites": [["Gd", "4d", "1/3", "2/3", 0], ["Gd", "6g", 0.2555, 0, 0.25], ["Pt", "6g", 0.609, 0, 0.25]], "relaxed_in": "r²SCAN", "starting_structure": "a calculated one from the Open Quantum Materials Database"}, "ground_state": {"method": "r²SCAN", "program": "our DFT code", "energy_above_hull_meV_per_atom": 38, "magnetic_order": "ferromagnetic"}, "notes_on_the_results": {"notes": ["The imaginary modes weren't calculated again with more k-points, although too few can make one where the bands are steep.", "There are imaginary modes at 3 of the 4 wavevectors that were calculated. The lowest calculated mode is 47i cm⁻¹ at M. It has 73% of its kinetic energy on Pt and 27% on Gd, and moves the atoms mostly along c. Pt moves furthest. So in r²SCAN the crystal would distort at 0 K, but that functional can invent such a mode in a magnetic metal. In our test it gave a stable ferromagnet (hcp Co) a mode of about 250i cm⁻¹ in two codes, where PBEsol has a real one at 266 cm⁻¹.", "The sums over the modes don't count as values, since they need every mode to be real. With every imaginary mode, which is 4.2% of all, taken as a real one of the same size, the sums over the zone give a mean frequency of 77 cm⁻¹, a zero-point energy of 14.4 meV per atom, and at 298 K an entropy of 52.7 and a heat capacity of 24.6 J/(K·mol of atoms).", "The forces are those of its calculated ferromagnetic order at 0 K."]}, "run_times": {"this_property": ["Our DFT code, r²SCAN single point, 25 runs (spin-polarised): from 92 s (16 atoms, 288 k-points) to 29 min (32 atoms, 144 k-points) on 16 vCPUs (Intel Xeon), summing to 6.1 h.", "phonopy, phonon spectrum and thermal properties from given force constants (16 atoms): 2 s on 4 vCPUs (AMD EPYC).", "phonopy, phonon density of states from given force constants (16 atoms): 3 s on 4 vCPUs (AMD EPYC).", "phonopy, phonon dispersion from given force constants (16 atoms): 3 s on 4 vCPUs (AMD EPYC).", "Together these used 97 vCPU-hours."]}}